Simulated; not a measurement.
{"material": "Fm-3m CoSi₂(111) on P-3m1 Ta₂C(01-11)", "family": "joints between two conductors", "design": {"substrate": "Ta2C", "film": "CoSi2", "fit": 1}, "method": "One abrupt interface between two stoichiometric slabs in vacuum, at 0 K, with the film strained to the substrate. Indices are on the axes of each space group's standard setting. Each crystal was relaxed beforehand in r²SCAN+rVV10 in VASP. The learned potential PET-MAD ranked its faces and endings, and with D3 chose the arrangement, and but for magnetic metals and some other magnets set the film's thinning and inner displacements and each slab's far face, which DFT holds as they are. r²SCAN+rVV10 in our DFT code (PAW, 480 eV, dipole correction) relaxed up to 6 Å on each side of the interface, and the same atoms of each slab alone, for up to three pairs of endings. The values are those of the pair with the highest work of separation less the cost of its two cuts, which is the potential's less what the bare slabs gain in DFT.", "check_against_measurements": {"summary": "The works were compared with published values for 30 pairs. The 6 pairs of solid elements, whose values rest on estimated surface energies, were 0.27 J/m² off (root mean square), but the 24 of a metal on a carbide, nitride or boride, mostly measured as liquid drops and then raised by 28% (the median by which the solid metals' calculated surface energies exceed their liquids' measured surface tensions), were 1.3 J/m² too high on average, and their differences hardly beat predicting none (1.15 against 1.26 J/m²). The work functions of 41 faces, nearly all of elements, were 0.31 eV off, and 0.11 eV too low on average. Works between other compounds, and the distance, are unchecked. About a fifth of the library was added after this comparison: most of its magnets, ordered alloys and semimetals, every crystal of over 24 atoms, and those with Pr, Nd or a noble gas.", "properties": {"work of separation": {"bar": "missed, with an error in a change of 1.18 J/m², against a bar of 0.45 and 1.44 for predicting no change", "least_change_taken_as_resolved": "1.45 J/m²"}, "contact potential": {"bar": "missed, with an error in a change of 0.41 eV, against a bar of 0.30 and 0.82 for predicting no change", "least_change_taken_as_resolved": "0.45 eV"}}}, "warnings": ["Nothing tests how far the two crystals would react in time, or whether this interface could be grown. Other faces, endings or oxygen contents can give very different values."], "substrate": {"formula": "Ta2C", "space_group": "P-3m1", "lattice_lengths_A": [3.103, 3.103, 4.935], "face": "(01-11)", "cells_in_the_ending": 1, "outer_planes_before_relaxing": "TaC, Ta at 0.4 Å, TaC at 2.5 Å, Ta at 2.7 Å", "on_the_relaxed_bare_face": "each element's outermost atom lies at a depth of 0.0 Å for C and 0.1 Å for Ta", "bare_work_function_eV": 4.56}, "film": {"formula": "CoSi2", "space_group": "Fm-3m", "lattice_lengths_A": [5.308, 5.308, 5.308], "face": "(111)", "cells_in_the_ending": 1, "outer_planes_before_relaxing": "Si, Co at 0.8 Å, Si at 1.5 Å", "on_the_relaxed_bare_face": "each element's outermost atom lies at a depth of 0.0 Å for Si and 0.7 Å for Co", "note": "The lattice lengths are the unstrained crystal's, and the bare levels the strained film's.", "bare_work_function_eV": 5.18}, "fit": "6 cells of CoSi₂(111) on 4 of Ta₂C(01-11), with [1-21] along [2-1-10], in 69.7 Å² and 132 atoms; the film is strained by −0.2% and −4.5% in the plane and +2.2% along its normal", "values": {"work_of_separation_J_per_m2": 3.33, "shortest_distance_across_A": 2.02, "contact_potential_eV": 0.62}, "standard_errors": {}, "definitions": {"work_of_separation_J_per_m2": "The energy to part the interface into two relaxed slabs, with the film still strained.", "shortest_distance_across_A": "The shortest distance between an atom of the substrate and one of the film.", "contact_potential_eV": "The film's work function less the substrate's, on the bare faces that join."}, "search": ["the learned potential PET-MAD, with D3's dispersion, relaxed 32 placings, and has a work of separation of 3.51 J/m² for this one", "Ta₂C ends, before relaxing and in one cell of its face, in TaC, Ta at 0.4 Å, TaC at 2.5 Å, Ta at 2.7 Å", "CoSi₂ ends, before relaxing and in one cell of its face, in Si, Co at 0.8 Å, Si at 1.5 Å"], "other_endings": [], "bonding": "shortest distance across 2.02 Å (Co–C, the film's atom first); contacts within 1.17 times their covalent radii and 0.7 Å of both atoms' shortest: Co–C 1.4 per nm² at 2.02 Å, Si–C 1.4 per nm² at 2.02 Å, Si–Ta 15.8 per nm² at 2.46–3.09 Å, Co–Ta 11.5 per nm² at 2.84–3.25 Å", "structure": {"cell_A": [[-6.205, 0.0, 0.0], [0.0, -11.238, 0.0], [0.0, 0.0, 35.84]], "symbols": "Ta C Ta Ta C Ta Ta C Ta Ta C Ta Ta C Ta Ta C Ta Ta C Ta Ta C Ta Ta C Ta Ta C Ta Ta C Ta Ta C Ta Ta C Ta Ta C Ta Ta C Ta Ta C Ta Ta C Ta Ta C Ta Ta C Ta Ta C Ta Si Co Si Si Co Si Si Co Si Si Co Si Si Co Si Si Co Si Si Co Si Si Co Si Si Co Si Si Co Si Si Co Si Si Co Si Si Co Si Si Co Si Si Co Si Si Co Si Si Co Si Si Co Si Si Co Si Si Co Si Si Co Si Si Co Si Si Co Si Si Co Si", "substrate_atoms": 60, "positions_from_the_learned_potential_A": [[-1.55, -4.56, 6.82], [-1.55, -0.39, 6.78], [-3.1, -1.88, 7.08], [-1.55, -0.24, 9.08], [-3.1, -1.76, 9.2], [-1.55, -3.29, 9.37], [-3.1, -1.52, 11.38], [-1.55, -3.05, 11.57], [-3.1, -4.58, 11.76], [-1.58, -2.82, 13.76], [-3.13, -4.36, 13.97], [-3.06, -0.27, 14.05], [-3.18, -4.14, 16.15], [-4.73, -5.67, 16.28], [-1.44, -1.51, 16.41], [-6.2, -10.18, 6.82], [-6.2, -6.01, 6.78], [-1.55, -7.5, 7.08], [-6.21, -5.86, 9.08], [-1.55, -7.38, 9.2], [-0.0, -8.91, 9.37], [-1.55, -7.14, 11.38], [0.0, -8.67, 11.57], [-1.55, -10.2, 11.76], [-6.19, -8.43, 13.75], [-1.52, -9.97, 13.92], [-1.6, -5.89, 14.1], [-1.48, -9.84, 16.07], [-3.03, -0.06, 16.21], [-0.1, -7.15, 16.4], [-4.65, -4.56, 6.82], [-4.65, -0.39, 6.78], [-0.0, -1.88, 7.08], [-4.65, -0.24, 9.08], [-0.0, -1.76, 9.2], [-4.66, -3.29, 9.37], [-6.21, -1.52, 11.38], [-4.65, -3.05, 11.57], [-0.0, -4.58, 11.76], [-4.68, -2.82, 13.76], [-0.03, -4.36, 13.93], [-6.15, -0.26, 14.07], [-0.09, -4.2, 16.08], [-1.65, -5.69, 16.31], [-4.54, -1.52, 16.41], [-3.1, -10.18, 6.82], [-3.1, -6.01, 6.78], [-4.65, -7.5, 7.08], [-3.1, -5.86, 9.08], [-4.65, -7.38, 9.2], [-3.1, -8.91, 9.37], [-4.65, -7.14, 11.38], [-3.1, -8.67, 11.57], [-4.65, -10.2, 11.76], [-3.07, -8.42, 13.76], [-4.62, -9.96, 13.94], [-4.68, -5.89, 14.1], [-4.54, -9.77, 16.1], [-6.08, -0.05, 16.28], [-3.21, -7.18, 16.61], [-0.64, -1.6, 29.06], [-4.75, -1.6, 28.4], [-5.75, -3.48, 27.56], [-4.75, -1.6, 26.09], [-5.75, -3.47, 25.26], [-0.54, -1.6, 24.44], [-5.74, -3.46, 22.97], [-0.6, -1.62, 22.17], [-4.68, -1.58, 21.45], [-0.59, -1.61, 19.93], [-4.71, -1.52, 19.25], [-5.61, -3.19, 18.26], [-0.64, -5.35, 29.06], [-4.75, -5.35, 28.4], [-5.75, -7.22, 27.56], [-4.75, -5.35, 26.09], [-5.75, -7.22, 25.26], [-0.54, -5.35, 24.44], [-5.74, -7.22, 22.98], [-0.51, -5.32, 22.07], [-4.63, -5.35, 21.4], [-0.45, -5.26, 19.8], [-4.66, -5.29, 18.32], [-5.65, -7.21, 18.76], [-3.74, -3.47, 29.06], [-1.64, -3.48, 28.4], [-2.65, -5.35, 27.56], [-1.65, -3.47, 26.09], [-2.65, -5.35, 25.26], [-3.65, -3.47, 24.44], [-2.61, -5.35, 22.97], [-3.63, -3.5, 22.09], [-1.55, -3.48, 21.29], [-3.67, -3.54, 19.8], [-1.54, -3.47, 18.88], [-2.39, -5.38, 18.31], [-0.64, -9.09, 29.06], [-4.75, -9.1, 28.4], [-5.75, -10.97, 27.56], [-4.75, -9.09, 26.09], [-5.75, -10.96, 25.26], [-0.54, -9.09, 24.44], [-5.75, -10.98, 22.98], [-0.52, -9.11, 22.15], [-4.64, -9.09, 21.32], [-0.54, -9.15, 19.9], [-4.64, -9.08, 18.93], [-5.67, -10.98, 18.24], [-3.74, -7.22, 29.06], [-1.64, -7.22, 28.4], [-2.65, -9.1, 27.56], [-1.65, -7.22, 26.09], [-2.65, -9.09, 25.26], [-3.65, -7.22, 24.44], [-2.63, -9.07, 22.97], [-3.65, -7.2, 22.11], [-1.51, -7.23, 21.37], [-3.59, -7.21, 19.89], [-1.56, -7.24, 19.09], [-2.52, -9.13, 18.33], [-3.74, -10.97, 29.06], [-1.64, -10.97, 28.4], [-2.65, -1.6, 27.56], [-1.65, -10.96, 26.09], [-2.65, -1.6, 25.26], [-3.65, -10.97, 24.44], [-2.67, -1.6, 22.98], [-3.64, -10.93, 22.16], [-1.55, -10.97, 21.35], [-3.64, -10.9, 19.89], [-1.52, -10.99, 19.03], [-2.72, -1.61, 18.51]], "relaxed_positions_A": [[-1.55, -4.56, 6.82], [-1.55, -0.39, 6.78], [-3.1, -1.88, 7.08], [-1.55, -0.24, 9.08], [-3.1, -1.76, 9.2], [-1.55, -3.29, 9.37], [-3.1, -1.52, 11.38], [-1.55, -3.05, 11.57], [-3.1, -4.58, 11.76], [-1.57, -2.82, 13.76], [-3.13, -4.36, 13.95], [-3.06, -0.26, 14.05], [-3.14, -4.14, 16.13], [-4.72, -5.69, 16.3], [-1.46, -1.54, 16.43], [-6.2, -10.18, 6.82], [-6.2, -6.01, 6.78], [-1.55, -7.5, 7.08], [-6.21, -5.86, 9.08], [-1.55, -7.38, 9.2], [-0.0, -8.91, 9.37], [-1.55, -7.14, 11.38], [0.0, -8.67, 11.57], [-1.55, -10.2, 11.76], [-6.19, -8.44, 13.74], [-1.52, -9.97, 13.91], [-1.59, -5.89, 14.11], [-1.49, -9.85, 16.06], [-3.04, -0.05, 16.21], [-0.07, -7.19, 16.43], [-4.65, -4.56, 6.82], [-4.65, -0.39, 6.78], [-0.0, -1.88, 7.08], [-4.65, -0.24, 9.08], [-0.0, -1.76, 9.2], [-4.66, -3.29, 9.37], [-6.21, -1.52, 11.38], [-4.65, -3.05, 11.57], [0.0, -4.58, 11.76], [-4.67, -2.83, 13.74], [-0.02, -4.36, 13.93], [-6.14, -0.26, 14.08], [-0.08, -4.2, 16.09], [-1.61, -5.7, 16.3], [-4.54, -1.53, 16.42], [-3.1, -10.18, 6.82], [-3.1, -6.01, 6.78], [-4.65, -7.5, 7.08], [-3.1, -5.86, 9.08], [-4.65, -7.38, 9.2], [-3.1, -8.91, 9.37], [-4.65, -7.14, 11.38], [-3.1, -8.67, 11.57], [-4.65, -10.2, 11.76], [-3.08, -8.43, 13.76], [-4.62, -9.96, 13.92], [-4.67, -5.89, 14.12], [-4.55, -9.79, 16.09], [-6.12, -0.07, 16.28], [-3.16, -7.21, 16.59], [-0.68, -1.58, 29.14], [-4.78, -1.58, 28.47], [-5.79, -3.45, 27.63], [-4.78, -1.58, 26.16], [-5.79, -3.45, 25.34], [-0.58, -1.58, 24.51], [-5.78, -3.45, 23.05], [-0.61, -1.6, 22.22], [-4.69, -1.55, 21.47], [-0.62, -1.59, 19.96], [-4.73, -1.48, 19.25], [-5.63, -3.15, 18.27], [-0.68, -5.32, 29.14], [-4.78, -5.33, 28.47], [-5.79, -7.2, 27.63], [-4.78, -5.32, 26.16], [-5.79, -7.2, 25.34], [-0.58, -5.32, 24.51], [-5.78, -7.2, 23.05], [-0.56, -5.3, 22.12], [-4.67, -5.32, 21.49], [-0.49, -5.22, 19.86], [-4.66, -5.25, 18.27], [-5.65, -7.14, 18.81], [-3.78, -3.45, 29.14], [-1.68, -3.46, 28.47], [-2.69, -5.33, 27.63], [-1.68, -3.45, 26.16], [-2.68, -5.32, 25.34], [-3.68, -3.45, 24.51], [-2.65, -5.33, 23.05], [-3.67, -3.47, 22.14], [-1.58, -3.44, 21.34], [-3.7, -3.5, 19.84], [-1.56, -3.46, 18.86], [-2.4, -5.37, 18.32], [-0.68, -9.07, 29.14], [-4.78, -9.07, 28.47], [-5.79, -10.95, 27.63], [-4.78, -9.07, 26.16], [-5.79, -10.94, 25.34], [-0.58, -9.07, 24.51], [-5.78, -10.96, 23.04], [-0.56, -9.08, 22.19], [-4.67, -9.08, 21.37], [-0.55, -9.14, 19.92], [-4.67, -9.02, 18.83], [-5.71, -10.97, 18.23], [-3.78, -7.2, 29.14], [-1.68, -7.2, 28.47], [-2.69, -9.07, 27.63], [-1.68, -7.2, 26.16], [-2.68, -9.07, 25.34], [-3.68, -7.2, 24.51], [-2.66, -9.04, 23.04], [-3.69, -7.19, 22.14], [-1.55, -7.21, 21.42], [-3.6, -7.2, 19.93], [-1.56, -7.21, 19.12], [-2.51, -9.11, 18.32], [-3.78, -10.94, 29.14], [-1.68, -10.95, 28.47], [-2.69, -1.58, 27.63], [-1.68, -10.94, 26.16], [-2.68, -1.58, 25.34], [-3.68, -10.94, 24.51], [-2.7, -1.58, 23.04], [-3.66, -10.91, 22.21], [-1.58, -10.96, 21.39], [-3.67, -10.86, 19.91], [-1.55, -10.98, 19.04], [-2.75, -1.6, 18.53]], "largest_force_eV_per_A": 0.034}, "run_times": ["structure search with the learned potential PET-MAD and D3 (132 atoms): 183 s on 16 vCPUs (Intel Xeon).", "r²SCAN+rVV10 relaxation of a slab in our DFT code, 3 runs (60 to 132 atoms): 83 to 552 s each on 16 vCPUs (Intel Xeon).", "r²SCAN+rVV10 single point of a slab in our DFT code, 3 runs (60 to 132 atoms): 81 to 482 s each on 16 vCPUs (Intel Xeon)."]}